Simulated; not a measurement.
{"formula": "NaTl2HoI6", "space_group": "R3", "property": "band gap", "method": {"name": "HSE06, without phonons or spin–orbit coupling, but for the values that name the coupling", "program": "our DFT code", "known_error": "In our tests on ten halides of Tl or Pb, HSE06 without spin–orbit coupling missed the measured gap by 0.3 eV on average, either way."}, "notes": ["HSE06's band edges were sought on its k-mesh, at points where the ground state's bands lie at or near their edges, and where its own levels pointed to a narrower gap. So a place that symmetry doesn't fix is usually taken from those bands, and is only rough.", "Real 4f levels can lie within the gap, and absorb light below it.", "In our tests on five halides of Tl or Pb, HSE06's gap with the coupling was 0.4 to 1.0 eV narrower than the measured one.", "Coordinates of k are in the reciprocal axes of the conventional cell.", "The remaining notes are on the crystal's structure and ground state.", "Ho is calculated as trivalent, with its 4f electrons held in the core, so their moment and levels are left out. Its PAW file is pslibrary's, regenerated with an added f projector that was set by agreement with VASP.", "The ground state's values with spin–orbit coupling are our DFT code's without it, plus the changes that VASP finds in r²SCAN, since our DFT code can't add it with our PAW files that hold 4f electrons in the core."], "caution": "The crystal's structure or ground state is in some doubt; see the notes after the results.", "values": {"band_gap_eV": 4.01, "gap_type": "indirect", "valence_top_at": "near k = (0.29, −0.2, 0.17)", "conduction_bottom_at": "zone-boundary point k = (0.5, 0, 0.5)", "least_direct_gap_eV": 4.11, "least_direct_gap_at": "zone-boundary point k = (0, 0, 1.5)", "band_gap_with_spin_orbit_eV": 3.64, "least_direct_gap_with_spin_orbit_eV": 3.72}, "structure": {"cell": {"a": 8.362, "c": 20.437}, "sites": [["Na", "3a", 0, 0, 0], ["Tl", "3a", 0, 0, 0.2102], ["Tl", "3a", 0, 0, 0.7194], ["Ho", "3a", 0, 0, 0.5045], ["I", "9b", 0.0205, 0.6126, 0.2584], ["I", "9b", 0.0759, 0.3396, 0.0905]], "relaxed_in": "r²SCAN+rVV10", "starting_structure": "a calculated one from the Alexandria database"}, "ground_state": {"method": "r²SCAN+rVV10", "program": "our DFT code", "energy_above_hull_meV_per_atom": 27, "band_gap_eV": 3.49, "band_gap_with_spin_orbit_eV": 3.12, "magnetic_order_without_4f_moments": "none"}, "notes_on_the_results": {"notes": ["The gap with spin–orbit coupling is HSE06's, less the 0.37 eV that the coupling takes from the gap in VASP's r²SCAN on this structure. That is only an estimate, and may be too wide, since VASP's band edges weren't searched for. The least direct gap with it is estimated in the same way. The coupling can't be added in our DFT code, since our PAW files with 4f electrons in the core are only scalar-relativistic.", "The remaining notes are on the crystal's structure and ground state.", "The ground state's band edges weren't searched for again with spin–orbit coupling, so its gap with that may be too wide."]}, "run_times": {"this_property": ["Our DFT code, HSE06 single point with band energies (10 atoms, 16 k-points, bands at 5 k-points): 1.7 min on 16 vCPUs (Intel Xeon)."]}}